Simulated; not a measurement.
{"formula": "Na2V3Br8", "space_group": "R-3m", "property": "relaxed structure and formation energy", "method": {"name": "r²SCAN+U+rVV10 (U = 1 eV on V)", "program": "dft", "known_error": "On oxides and halides with a U in our tests, it missed measured formation enthalpies by 0.03 eV per atom and volumes by 2% on average. Its competing phases and elements may have used any of our builds. Put on one zero, their energies agreed within 0.13 meV per atom in nine of ten, but about one magnetic run in fifty ended in another state."}, "notes": ["A learned potential took the relaxation's first steps, and DFT finished it. No distortion of lower symmetry was looked for, except any that an order of spins or orbitals brings, so the crystal may be unstable against one.", "The hull is built from a list of measured and predicted phases of these elements, in the same method. Most of those were relaxed by a learned potential and then loosely by DFT, which in a few left the potential's cell as it was.", "The energies of the metals with a U, and of O₂, F₂ and Cl₂, each have a shift that is fitted to measured formation enthalpies.", "A label such as Br1 counts that element's sites, in the structure's order.", "The formation energy is relative to bcc Na, V's fitted energy and solid Br₂.", "Our list of phases has no other structure of this formula, so none was compared.", "Its gap is called direct or indirect in the zone of the magnetic cell, which is twice as large as the crystal's primitive cell and folds its bands.", "In our tests on five chlorides and bromides, the gap in r²SCAN with a U was up to 1.5 eV too narrow.", "r²SCAN+U+rVV10 can choose the wrong magnetic order, or give one to a crystal that really has none."], "caution": "Some of these results are doubtful; see the notes after them.", "structure": {"cell": {"a": 7.667, "c": 20.638}, "sites": [["Na", "6c", 0, 0, 0.3374], ["V", "9d", 0.5, 0, 0.5], ["Br", "6c", 0, 0, 0.0944], ["Br", "18h", 0.1618, 0.8382, 0.2393]], "relaxed_in": "r²SCAN+U+rVV10 (U = 1 eV on V)", "before_relaxation": {"source": "a calculated one, made by putting other elements into a structure from the Materials Project or the Crystallography Open Database and relaxing it with the learned potential PET-OMat", "space_group": "R-3m", "cell": {"a": 7.832, "c": 20.753}, "sites": [["Na", "6c", 0, 0, 0.3392], ["V", "9d", 0.5, 0, 0.5], ["Br", "6c", 0, 0, 0.0984], ["Br", "18h", 0.1585, 0.8415, 0.2375]]}}, "values": {"formation_energy_eV_per_atom": -1.361, "energy_above_hull_meV_per_atom": 31, "band_gap_eV": 2.99, "gap_is_direct": true, "least_direct_gap_eV": 2.99, "density_g_per_cm3": 3.97, "volume_Å3_per_atom": 26.94, "magnetic_order": "antiferromagnetic", "kind_of_order_is_decided_in_this_method": true, "net_moment_μB_per_formula_unit": 0.0, "dimensions_of_bonding": 3, "is_polar": false, "nearest_neighbours_Å": {"V–Br": 2.65, "Na–Br": 2.94}, "neighbours": {"Na": "6 Br (3 at 2.94 and 3 at 2.95 Å) [NaBr₆ trigonal prism]", "V": "6 Br (4 at 2.65 and 2 at 2.67 Å) [VBr₆ octahedron]", "Br1": "3 V at 2.67 Å", "Br2": "2 V at 2.65 Å (93° apart) and 2 Na at 2.94 and 2.95 Å"}, "shortest_distances_of_other_pairs_Å": {"V–V": 3.83}, "lowest_mixture_of_other_formulas": [{"formula": "VBr2", "space_group": "P-3m1", "share_of_atoms": 0.692, "formation_energy_eV_per_atom": -1.209, "structure_is_from": "the Materials Project"}, {"formula": "NaBr", "space_group": "Fm-3m", "share_of_atoms": 0.308, "formation_energy_eV_per_atom": -1.8, "structure_is_from": "the Materials Project"}], "energy_above_that_mixture_meV_per_atom": 31}, "notes_on_the_results": {"notes": ["Through its 6 Br, Na shares edges with 3 Na and 3 V, and corners with 6 V. Through its 6 Br, V shares edges with 2 Na and 4 V, and corners with 4 Na.", "In its magnetic order, a distortion strains the crystal by up to 0.2% and shifts atoms by up to 0.02 Å, which is averaged out in the structure that is given.", "Occupations of the d shells' natural orbitals, out of 1 for each spin, with U = 1 eV on V: V, majority 0.99 × 3, 0.17, 0.16 and minority 0.13 × 2, 0.03 × 3."]}, "run_times": {"relaxation_and_ground_state": ["The learned potential PET-OMat, first guess at the structure, which DFT may not use (13 atoms): 7 s on 4 vCPUs (AMD EPYC).", "r²SCAN+U+rVV10 single point, 6 runs: from 6 s (13 atoms, 16 k-points, light settings) to 29 s (26 atoms, 8 k-points, spin-polarised, light settings) on 4 vCPUs (Intel Xeon), summing to 96 s.", "r²SCAN+U+rVV10 single point, 6 runs (spin-polarised): from 8 s (26 atoms, 16 k-points, light settings) to 48 s (26 atoms, 64 k-points) on 16 vCPUs, summing to 1.8 min.", "r²SCAN+U+rVV10 relaxation, 3 runs (spin-polarised): from 13 s (13 atoms, 3×3×3 k-mesh, 5 steps) to 24 s (26 atoms, 18 k-points, 4 steps) on 16 vCPUs (Intel Xeon), summing to 56 s.", "r²SCAN+U+rVV10 single point with band energies, 2 runs (26 atoms, 64 k-points, spin-polarised): 51 s (bands at 6 k-points) and 1.9 min (bands at 50 k-points) on 16 vCPUs (Intel Xeon).", "Together these used 94 vCPU-minutes."]}}